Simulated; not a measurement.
{"formula": "MoPd7", "space_group": "I4/mmm", "property": "plasma frequency and Fermi velocity", "method": {"name": "r²SCAN", "program": "The DFT code and BoltzTraP2 26.3.1", "known_error": "In our tests on 28 metals, its plasma frequencies missed the measured ones by 13% in the median and were mostly too high, most of all in the magnets Fe and FeSn, at 1.7 and 2.6 times the measured."}, "notes": ["BoltzTraP2 interpolated the bands from 2621 irreducible k-points. The sums over the Fermi surface are at 300 K, without spin–orbit coupling. The plasma frequency is Drude's, unscreened. All electrons are taken to have one mean free path λ, which isn't calculated. Correlations that make electrons heavier are left out.", "These are the figures of the magnetic order that is given, and can change much with that order.", "The remaining notes are on the crystal's structure and ground state.", "r²SCAN can give a metal moments that are too large, or that the real one lacks, and can choose the wrong order."], "caution": "The crystal's structure or ground state is in some doubt; see the notes after the results.", "values": {"plasma_frequency_eV": 3.83, "rms_fermi_velocity_1e5_m_per_s": 3.25, "resistivity_times_mean_free_path_1e-16_ohm_m2": 12.2, "lowest_plasma_frequency_eV": 3.49, "highest_plasma_frequency_eV": 3.98, "resistivity_times_mean_free_path_along_best_axis_1e-16_ohm_m2": 11.4, "resistivity_times_mean_free_path_along_worst_axis_1e-16_ohm_m2": 14.2}, "structure": {"cell": {"a": 3.922, "c": 15.501}, "sites": [["Mo", "2a", 0, 0, 0], ["Pd", "2b", 0, 0, 0.5], ["Pd", "4e", 0, 0, 0.2513], ["Pd", "8g", 0, 0.5, 0.1206]], "relaxed_in": "r²SCAN", "starting_structure": "a calculated one from the Alexandria database"}, "ground_state": {"method": "r²SCAN", "program": "dft", "energy_above_hull_meV_per_atom": 35, "magnetic_order": "antiferromagnetic", "kind_of_order_is_decided_in_this_method": false}, "notes_on_the_results": {"notes": ["The plasma frequency is 3.98 eV in the ab plane and 3.49 along c, with a root mean square of 3.83. On their own k-mesh, these sums have 0.79 states per eV and atom at the Fermi level.", "The resistivity times λ is 11.4 × 10⁻¹⁶ Ω m² in the ab plane and 14.2 along c, with a harmonic mean of 12.2.", "The remaining notes are on the crystal's structure and ground state.", "The magnetic order is undecided, since the lowest states are too close to rank with confidence."]}, "run_times": {"this_property": ["r²SCAN single point with band energies, 26 runs (16 atoms, 400 k-points, spin-polarised): from 39 s (bands at 62 k-points) to 88 s (bands at 263 k-points) on 16 vCPUs (AMD EPYC), summing to 29 min.", "BoltzTraP2, band interpolation and Boltzmann transport, 5 runs (16 atoms, 32 bands): from 6 s (62 irreducible k-points) to 75 s (2,621 irreducible k-points) on 4 vCPUs (AMD EPYC), summing to 1.9 min.", "Together these used 7.8 vCPU-hours."]}}